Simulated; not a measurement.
{"formula": "Ga2SnGeS6", "space_group": "Fdd2", "property": "the gap and the moments in a hybrid functional", "method": {"name": "a hybrid functional, starting from the crystal as relaxed in r²SCAN+rVV10", "program": "dft", "settings": {"hybrid": "B3LYP"}, "run_in": "B3LYP", "as_run": ["The DFT code calculated the crystal as relaxed in r²SCAN+rVV10, with no atom moved, in B3LYP, which has 20% exact exchange at every range, with parameters fitted to molecules."], "in_general": "Bands and any moments are made self-consistent in the hybrid from the ground state's magnetic order, with atoms held and without spin–orbit coupling. The less a crystal screens, the more exact exchange it needs. In our tests against 125 nonmagnetic solids' measured gaps, HSE06 was mostly nearer where PBE0 gave under 5 eV, which averaged 0.5 too wide. PBE0 was nearer above. Beyond 6.5 eV both fell short. The DFT code gives the levels and the moments, and our own scripts find the band edges among them."}, "notes": ["The DFT code calculated the crystal as relaxed in r²SCAN+rVV10, with no atom moved, in B3LYP, which has 20% exact exchange at every range, with parameters fitted to molecules."], "structure": {"cell": {"a": 7.167, "b": 45.27, "c": 11.646}, "sites": [["Ga", "16b", 0.0075, 0.1844, 0], ["Ga", "16b", 0.0268, 0.1336, 0.2306], ["Sn", "16b", 0.04, 0.3256, 0.0976], ["Ge", "8a", 0, 0, 0.3129], ["Ge", "8a", 0, 0, 0.8022], ["S", "16b", -0.0021, 0.0397, 0.2031], ["S", "16b", 0.0135, 0.3695, 0.924], ["S", "16b", -0.0049, 0.1441, 0.8933], ["S", "16b", 0.0074, 0.2544, 0.1773], ["S", "16b", 0.0172, 0.0392, 0.6861], ["S", "16b", 0.0923, 0.1809, 0.1857]], "relaxed_in": "r²SCAN+rVV10", "starting_structure": "a calculated one from the Materials Project"}, "values": {"band_gap_by_B3LYP_in_eV": 2.53}, "notes_on_the_results": {"notes": ["Band gap (B3LYP): 2.53 eV, direct, at Γ. r²SCAN+rVV10's own gap is 1.51 eV, and direct."]}, "run_times": {"this_calculation": ["B3LYP single point with band energies (40 atoms, 9 k-points, bands at 4 k-points): 76 s on 32 vCPUs (AMD EPYC)."]}}